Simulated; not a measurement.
{"material": "amorphous SiO₂/largely crystalline HfO₂ with an oxide layer of 75% Sc and 25% Ga", "family": "dipole layers between amorphous silica and largely crystalline hafnia", "design": {"dopant": "Ga", "codopant": "Sc", "share": 75}, "added_cations_1e14_per_cm2": {"Ga": 1.81, "Sc": 5.44}, "method": "Learned potentials made this structure. NEP89 quenched the two films, and PET-MAD relaxed them, and then, with every mass set to 25 u, melted the middle of the stack at 5000 K, held it at 3200 K for 4.5 ps, cooled it to 1400 K in 9 ps and then to 100 K, and relaxed it. r²SCAN at 500 eV (PAW, Γ point, dipole correction) then relaxed it for up to 12 steps, towards 0.12 eV/Å. Atoms tagged 0 stayed where the potentials put them, and those tagged 2 moved as one body. The undoped stacks' and crystalline oxides' values were calculated beforehand in the DFT code, with the same PAW files. A threshold shift is the vacuum step of a blank, which is the same stack with a layer of HfO₂, less this stack's.", "check_against_measurements": "This method missed its check: for six elements, differences between mean shifts were 0.32 V off, where 0.25 was allowed and predicting no change gives 0.44. That supports a large change's direction, and not its size. The other quantities are unchecked. No measured shift was compared for Ga. Measured with Sc alone, in other stacks: −0.05 V for a whole film of its oxide, with fixed charge taken out (Adachi et al., ECS Transactions 11(4), 157, 2007).", "limits": "There is no silicon channel, gate metal or fixed charge, and the layer was put at the interface by hand. The potentials have no explicit long-range electrostatics. PET-MAD's energies favour large dipoles more than r²SCAN's do, so it probably exaggerates differences between layers. The slab's free faces can set its gap. The melt's height is fixed by an assumed volume for each oxide, which the added thickness mostly repeats.", "note": "This is one small glass. Its step scatters from glass to glass by 0.6 to 1.2 V, depending on the layer, so only the mean of many is a prediction. A state's shares are as the DFT code divides it among the atoms, and another division would give other shares.", "zero_of_the_shifts": "The blank only adds HfO₂ to HfO₂, which should shift nothing, yet its vacuum step lies 0.26 ± 0.05 V from that of the stack with no layer, for an unknown cause. So the zero of these shifts is unsure by about that much, and those from the blank were mostly more negative than the measured ones. This layer's mean shift is negative from the blank and positive from the stack with no layer, so the calculation doesn't show which way it moves a threshold.", "threshold_shift_of_all_cells_V": {"mean": -0.206, "standard_error": 0.065, "cells": 125, "mean_from_the_stack_with_no_layer": 0.062}, "r2SCAN": {"vacuum_step_hafnia_less_silica_eV": -1.86, "slab_gap_eV": 4.007, "highest_filled_state_shares": {"O": 0.95, "Si": 0.0, "Hf": 0.03, "Sc": 0.01, "Ga": 0.0}, "lowest_empty_state_shares": {"O": 0.45, "Si": 0.0, "Hf": 0.45, "Sc": 0.04, "Ga": 0.06}, "threshold_shift_V": 0.495, "largest_force_left_eV_per_angstrom": 0.102, "dopants": {"Ga": {"effective_coordination_number": 4.14, "oxygen_bond_angstrom": 1.897, "share_of_its_oxygens_on_Si": 0.33, "share_of_its_oxygens_on_Hf": 0.78}, "Sc": {"effective_coordination_number": 4.65, "oxygen_bond_angstrom": 2.067, "share_of_its_oxygens_on_Si": 0.31, "share_of_its_oxygens_on_Hf": 0.81}}, "Si_O_Si_bridges": 43, "oxygens_on_one_Si": 10, "O_O_bonds": 0}, "structure_from_the_learned_potentials": {"cell_angstrom": [10.5, 10.5, 29.0], "elements": "O O O O O Si Si O Si Si Si Si O O O O O O Si O O O Si O Si Si O Si Si O O O O O O Si O O O O Si O O O O Si Si Si O O O Si Si Si O O O O O O O Si O O O Si O O Si Si O O Hf O O O Hf Hf O O O O Hf O O Hf O O Hf O Hf O O O Hf O O O O O Hf Hf O O O O O O O Hf O O O O O O O Hf Hf Hf Hf O O O O O Hf O O Hf Hf O O Hf Hf O O Hf Hf O Hf Hf O O O O O Sc Sc Sc O Sc Ga O O Sc O Sc O O O O Ga O", "tags": "00011101110100101100001110110011101000110001010010101100001001111000111112211211212111211122221112222112222221121112112221112222221211211211122111111111111111111111", "positions_angstrom": [[0.65, 7.372, 8.823], [7.923, 1.244, 9.052], [8.606, 9.774, 6.038], [9.68, 1.712, 15.537], [3.087, 9.555, 10.781], [7.932, 6.764, 10.141], [7.054, 9.508, 6.481], [6.664, 7.132, 11.004], [8.07, 2.81, 9.424], [6.163, 7.428, 12.485], [3.577, 5.791, 7.414], [3.552, 9.114, 12.291], [9.646, 9.429, 8.346], [1.666, 3.479, 5.486], [9.043, 7.902, 10.357], [0.365, 2.667, 7.585], [9.701, 4.316, 12.63], [0.692, 4.966, 10.408], [6.63, 6.561, 7.217], [2.725, 1.775, 7.108], [2.504, 6.864, 6.814], [7.392, 6.573, 8.661], [2.986, 2.477, 11.856], [1.965, 1.255, 11.497], [7.076, 9.076, 14.709], [6.426, 0.661, 8.789], [5.752, 0.63, 10.259], [9.795, 4.421, 10.994], [10.016, 9.482, 6.778], [9.395, 3.806, 5.714], [9.408, 2.998, 10.332], [8.586, 5.377, 10.579], [2.36, 8.242, 13.014], [0.58, 0.2, 6.595], [3.929, 10.375, 13.168], [1.262, 1.297, 7.598], [8.175, 3.65, 8.027], [7.003, 2.709, 5.787], [6.734, 3.061, 10.371], [2.818, 6.048, 11.502], [0.353, 3.848, 6.438], [1.536, 0.612, 9.026], [5.041, 6.431, 7.505], [4.59, 2.238, 11.912], [3.737, 4.37, 6.668], [2.32, 6.636, 12.938], [5.783, 1.675, 6.097], [3.136, 2.977, 6.103], [6.984, 1.58, 12.59], [4.432, 2.27, 5.37], [2.621, 2.933, 13.36], [7.929, 3.869, 6.44], [2.317, 5.051, 10.315], [1.792, 10.494, 10.49], [6.676, 9.743, 8.054], [6.801, 7.912, 6.312], [5.627, 1.62, 7.731], [6.175, 0.134, 5.655], [4.689, 7.987, 12.24], [0.434, 5.36, 7.055], [0.163, 8.031, 6.361], [10.262, 8.552, 9.557], [0.532, 9.47, 10.647], [9.417, 0.259, 18.647], [0.756, 6.277, 13.054], [0.928, 6.899, 7.268], [2.892, 5.455, 8.845], [7.207, 5.324, 6.33], [6.049, 1.879, 11.31], [10.211, 5.33, 13.796], [2.823, 3.564, 10.671], [2.995, 5.845, 14.237], [9.44, 10.479, 16.507], [1.493, 0.043, 21.617], [10.238, 8.148, 23.628], [6.284, 9.296, 19.239], [1.469, 7.296, 19.272], [3.24, 1.459, 22.101], [8.075, 3.815, 15.019], [7.779, 9.597, 17.325], [6.742, 0.09, 23.572], [4.36, 10.082, 17.701], [10.238, 6.708, 22.104], [3.063, 0.954, 15.869], [6.081, 2.083, 15.372], [9.636, 3.552, 16.408], [4.989, 7.822, 21.814], [6.794, 6.754, 20.048], [1.101, 0.023, 19.511], [3.024, 1.051, 19.871], [4.99, 9.296, 23.202], [8.501, 5.294, 21.618], [3.24, 0.09, 23.574], [8.487, 7.82, 21.816], [6.121, 3.341, 17.037], [3.026, 4.004, 16.33], [7.108, 7.736, 15.686], [6.736, 8.148, 23.63], [4.989, 2.574, 21.81], [6.741, 5.339, 23.573], [4.99, 4.045, 23.201], [2.681, 2.481, 17.684], [10.452, 5.981, 19.89], [10.243, 5.339, 23.578], [3.24, 5.341, 23.575], [3.241, 8.15, 23.628], [8.501, 0.042, 21.618], [1.492, 5.293, 21.618], [10.242, 0.088, 23.575], [0.78, 3.939, 19.844], [6.408, 4.617, 18.747], [8.49, 2.571, 21.815], [4.726, 2.299, 17.964], [8.782, 7.458, 18.334], [8.254, 10.212, 14.822], [1.489, 7.821, 21.817], [4.998, 6.915, 17.846], [2.544, 9.673, 16.707], [3.238, 6.71, 22.103], [6.737, 6.71, 22.104], [1.49, 9.295, 23.203], [8.842, 5.292, 17.169], [8.018, 2.535, 17.497], [3.615, 8.121, 16.044], [4.995, 0.047, 21.617], [10.242, 2.898, 23.625], [8.49, 9.294, 23.203], [6.738, 2.9, 23.627], [1.493, 2.571, 21.814], [1.492, 4.044, 23.203], [8.308, 9.104, 19.294], [3.242, 2.899, 23.627], [6.758, 1.458, 19.978], [8.26, 5.609, 19.162], [6.739, 1.461, 22.102], [2.228, 9.048, 18.641], [0.031, 1.853, 20.084], [8.493, 4.045, 23.202], [5.743, 8.73, 17.267], [9.161, 3.862, 19.542], [8.53, 2.021, 19.357], [10.241, 1.458, 22.101], [4.991, 5.295, 21.616], [0.292, 9.058, 16.301], [3.29, 6.582, 19.949], [0.001, 8.795, 19.866], [0.479, 4.379, 14.934], [3.871, 6.142, 16.269], [9.935, 7.066, 16.622], [4.961, 0.509, 19.404], [6.264, 6.12, 13.397], [7.789, 1.901, 14.341], [2.343, 4.111, 14.65], [1.368, 0.81, 17.672], [0.59, 3.378, 17.8], [4.601, 0.87, 14.664], [2.599, 3.743, 19.241], [7.227, 5.721, 15.009], [7.034, 8.637, 13.164], [1.194, 6.652, 17.441], [5.736, 9.776, 15.329], [9.274, 6.3, 14.685], [5.136, 5.981, 19.487], [5.598, 5.012, 16.04]]}, "structure_after_r2SCAN": {"cell_angstrom": [10.5, 10.5, 29.0], "elements": "O O O O O Si Si O Si Si Si Si O O O O O O Si O O O Si O Si Si O Si Si O O O O O O Si O O O O Si O O O O Si Si Si O O O Si Si Si O O O O O O O Si O O O Si O O Si Si O O Hf O O O Hf Hf O O O O Hf O O Hf O O Hf O Hf O O O Hf O O O O O Hf Hf O O O O O O O Hf O O O O O O O Hf Hf Hf Hf O O O O O Hf O O Hf Hf O O Hf Hf O O Hf Hf O Hf Hf O O O O O Sc Sc Sc O Sc Ga O O Sc O Sc O O O O Ga O", "tags": "00011101110100101100001110110011101000110001010010101100001001111000111112211211212111211122221112222112222221121112112221112222221211211211122111111111111111111111", "positions_angstrom": [[0.65, 7.372, 8.823], [7.923, 1.244, 9.052], [8.606, 9.774, 6.038], [9.614, 1.723, 15.499], [3.075, 9.543, 10.725], [7.93, 6.762, 10.135], [7.054, 9.508, 6.481], [6.66, 7.127, 10.991], [8.056, 2.81, 9.415], [6.114, 7.414, 12.451], [3.577, 5.791, 7.414], [3.534, 9.096, 12.229], [9.646, 9.429, 8.346], [1.666, 3.479, 5.486], [9.044, 7.89, 10.357], [0.365, 2.667, 7.585], [9.72, 4.301, 12.59], [0.672, 4.964, 10.356], [6.63, 6.561, 7.217], [2.725, 1.775, 7.108], [2.504, 6.864, 6.814], [7.392, 6.573, 8.661], [2.963, 2.464, 11.844], [1.955, 1.23, 11.504], [7.006, 9.067, 14.68], [6.426, 0.661, 8.789], [5.725, 0.635, 10.243], [9.787, 4.417, 10.958], [10.016, 9.482, 6.778], [9.395, 3.806, 5.714], [9.399, 2.992, 10.308], [8.567, 5.37, 10.58], [2.328, 8.249, 12.961], [0.58, 0.2, 6.595], [3.94, 10.353, 13.091], [1.262, 1.297, 7.598], [8.175, 3.65, 8.027], [7.003, 2.709, 5.787], [6.712, 3.064, 10.349], [2.776, 6.045, 11.469], [0.353, 3.848, 6.438], [1.536, 0.612, 9.026], [5.041, 6.431, 7.505], [4.571, 2.25, 11.908], [3.737, 4.37, 6.668], [2.276, 6.643, 12.89], [5.783, 1.675, 6.097], [3.136, 2.977, 6.103], [6.959, 1.557, 12.544], [4.432, 2.27, 5.37], [2.592, 2.908, 13.352], [7.929, 3.869, 6.44], [2.295, 5.037, 10.29], [1.778, 10.486, 10.478], [6.676, 9.743, 8.054], [6.801, 7.912, 6.312], [5.627, 1.62, 7.731], [6.175, 0.134, 5.655], [4.639, 7.945, 12.174], [0.434, 5.36, 7.055], [0.163, 8.031, 6.361], [10.256, 8.548, 9.554], [0.519, 9.469, 10.645], [9.345, 0.254, 18.574], [0.709, 6.304, 13.023], [0.928, 6.899, 7.268], [2.892, 5.455, 8.845], [7.207, 5.324, 6.33], [6.02, 1.882, 11.284], [10.166, 5.344, 13.751], [2.783, 3.55, 10.664], [2.951, 5.839, 14.178], [9.366, 10.486, 16.447], [1.368, -0.044, 21.54], [10.112, 8.061, 23.55], [6.182, 9.251, 19.181], [1.331, 7.272, 19.197], [3.115, 1.373, 22.023], [8.06, 3.814, 14.891], [7.696, 9.604, 17.282], [6.617, 0.003, 23.494], [4.254, 10.029, 17.656], [10.113, 6.621, 22.026], [3.014, 0.912, 15.783], [6.033, 2.081, 15.307], [9.553, 3.566, 16.336], [4.864, 7.736, 21.736], [6.655, 6.684, 19.981], [1.006, -0.006, 19.425], [2.918, 0.981, 19.82], [4.865, 9.209, 23.124], [8.376, 5.207, 21.54], [3.114, 0.003, 23.496], [8.361, 7.733, 21.738], [6.009, 3.29, 16.991], [2.956, 4.01, 16.284], [7.058, 7.723, 15.654], [6.611, 8.062, 23.552], [4.864, 2.487, 21.732], [6.616, 5.252, 23.495], [4.865, 3.958, 23.123], [2.579, 2.466, 17.6], [10.319, 5.959, 19.839], [10.117, 5.252, 23.5], [3.115, 5.254, 23.498], [3.115, 8.063, 23.55], [8.376, -0.044, 21.54], [1.367, 5.206, 21.54], [10.117, 0.001, 23.498], [0.672, 3.892, 19.777], [6.287, 4.556, 18.685], [8.365, 2.484, 21.738], [4.617, 2.244, 17.905], [8.644, 7.437, 18.305], [8.188, 10.198, 14.784], [1.364, 7.734, 21.739], [4.916, 6.879, 17.774], [2.47, 9.644, 16.626], [3.113, 6.624, 22.025], [6.612, 6.623, 22.026], [1.365, 9.208, 23.125], [8.682, 5.284, 17.083], [7.912, 2.519, 17.413], [3.531, 8.088, 15.979], [4.869, -0.04, 21.539], [10.116, 2.812, 23.547], [8.365, 9.207, 23.125], [6.613, 2.813, 23.549], [1.367, 2.484, 21.736], [1.367, 3.958, 23.125], [8.216, 9.109, 19.237], [3.117, 2.812, 23.549], [6.665, 1.4, 19.899], [8.142, 5.581, 19.09], [6.614, 1.374, 22.024], [2.106, 9.005, 18.554], [-0.079, 1.822, 20.012], [8.368, 3.958, 23.124], [5.67, 8.707, 17.226], [9.059, 3.835, 19.44], [8.423, 1.999, 19.267], [10.116, 1.371, 22.023], [4.866, 5.209, 21.538], [0.188, 9.049, 16.255], [3.156, 6.524, 19.867], [-0.112, 8.78, 19.795], [0.427, 4.405, 14.901], [3.844, 6.115, 16.173], [9.766, 7.095, 16.558], [4.85, 0.468, 19.34], [6.185, 6.112, 13.371], [7.753, 1.899, 14.286], [2.281, 4.123, 14.596], [1.301, 0.795, 17.588], [0.498, 3.347, 17.726], [4.555, 0.881, 14.583], [2.493, 3.673, 19.2], [7.17, 5.688, 14.958], [6.953, 8.632, 13.14], [0.997, 6.624, 17.388], [5.672, 9.773, 15.303], [9.206, 6.311, 14.614], [5.007, 5.927, 19.402], [5.548, 4.966, 15.974]]}, "run_times": ["melt and quench of 2 cells with the learned potential PET-MAD, 64 runs (164 atoms): 4,152 to 5,146 s each on 4 vCPUs (AMD EPYC).", "r²SCAN relaxation, 127 runs (164 atoms): 97 to 1,127 s each on 16 vCPUs (AMD EPYC, Intel Xeon).", "HSE06 single point, 4 runs (164 atoms): 407 to 981 s each on 16 vCPUs (AMD EPYC, Intel Xeon)."]}